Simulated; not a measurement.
{"formula": "Li2AgAuI4", "space_group": "I-42m", "property": "Mössbauer parameters", "of": {"nucleus": "197Au"}, "method": {"name": "r²SCAN+rVV10", "program": "dft", "known_error": "Those of linear gold(I) were 11 to 38% too small, and those of square-planar gold(III) up to 1.9 mm/s off, most of all where the measured one is near zero."}, "notes": ["Spin–orbit coupling is left out, which can move the gradients at and beside Au and I. In our tests it moved some heavy elements' by next to nothing, and Bi's in Bi₂Se₃ by over half.", "The line was fitted to shifts from −1.47 to +2.45 mm/s, so one outside that range may be further off.", "The remaining notes are on the crystal's structure and ground state.", "r²SCAN+rVV10 puts Cu's and Ag's filled d levels too high, so such a compound's gap is typically 1 to 2 eV too narrow, and can close.", "With spin–orbit coupling a gap in r²SCAN+rVV10 is usually too narrow, so it needn't be nearer the real one than the gap without."], "structure": {"cell": {"a": 6.472, "c": 12.496}, "sites": [["Li", "4d", 0, 0.5, 0.25], ["Ag", "2a", 0, 0, 0], ["Au", "2b", 0, 0, 0.5], ["I", "8i", 0.2478, 0.2478, 0.3699]], "relaxed_in": "r²SCAN+rVV10", "starting_structure": "a calculated one from the Alexandria database"}, "values": {"sites": {"Au": {"isomer_shift_mm_per_s": null, "quadrupole_splitting_mm_per_s": -0.04, "Vzz_1e21_V_per_m2": -0.34, "asymmetry": 0, "Vzz_axis": "along c"}}}, "ground_state": {"method": "r²SCAN+rVV10", "program": "dft", "energy_above_hull_meV_per_atom": 71, "magnetic_order": "none"}, "notes_on_the_results": {"notes": ["The parameters are for atoms at rest. Velocities are for the γ ray of 77.3 keV. The splitting has the sign of eQVzz, for the ground level's tabulated quadrupole moment Q of +547 mb (Stone, IAEA, INDC(NDS)-0833, 2021).", "At Au the isomer shift comes out as −3.67 mm/s.", "By Löwdin's projections in the DFT code, Au's d orbitals hold 9.92 electrons, and dxy + dx²−y² − (dxz + dyz)/2 − dz² is 0.00, with z along the axis of Vzz. These counts move charge from anions to cations, so they compare only between sites with like neighbours, and to about 0.03 electron. A positive imbalance makes Vzz more positive, but uneven p orbitals, which aren't counted, often outweigh it.", "The isomer shift is against a source in Pt, from the density at the nucleus by a straight line that is fitted to the measured shifts of 12 sites. It misses those by nearly a fifth of their range, so the shift isn't given as a value."]}, "run_times": {"this_property": ["r²SCAN+rVV10 single point with electric field gradients (8 atoms, 147 k-points): 33 s on 4 vCPUs (Intel Xeon).", "r²SCAN+rVV10 single point (8 atoms, 147 k-points): 48 s on 4 vCPUs (Intel Xeon).", "Together these used 5.4 vCPU-minutes."]}}